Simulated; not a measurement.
{"formula": "MgIrSn3", "space_group": "C2/m", "property": "plasma frequency and Fermi velocity", "method": {"name": "r²SCAN", "program": "The DFT code and BoltzTraP2 26.3.1", "known_error": "In our tests on 28 metals, its plasma frequencies missed the measured ones by 13% in the median and were mostly too high, most of all in the magnets Fe and FeSn, at 1.7 and 2.6 times the measured."}, "notes": ["BoltzTraP2 interpolated the bands from 1902 irreducible k-points. The sums over the Fermi surface are at 300 K, without spin–orbit coupling. The plasma frequency is Drude's, unscreened. All electrons are taken to have one mean free path λ, which isn't calculated. Correlations that make electrons heavier are left out.", "The remaining notes are on the crystal's structure and ground state.", "r²SCAN puts grey tin, the reference for Sn, about 0.1 eV per atom too far below white tin, the metal (against the real difference in Mehl et al., arXiv:2010.07168). So a metal's formation energy can be about 0.1 eV too high for each Sn atom, as our fit to measured intermetallics also finds, with a wide scatter. That changes its energy above the hull only where elemental Sn is a competing phase."], "values": {"plasma_frequency_eV": 3.24, "rms_fermi_velocity_1e5_m_per_s": 5.41, "resistivity_times_mean_free_path_1e-16_ohm_m2": 27.3, "lowest_plasma_frequency_eV": 2.91, "highest_plasma_frequency_eV": 3.56, "resistivity_times_mean_free_path_along_best_axis_1e-16_ohm_m2": 21.7, "resistivity_times_mean_free_path_along_worst_axis_1e-16_ohm_m2": 36.3}, "structure": {"cell": {"a": 9.937, "b": 8.609, "c": 6.658, "beta": 125.71}, "sites": [["Mg", "4i", 0.0554, 0, 0.2509], ["Ir", "4i", 0.2655, 0, 0.1217], ["Sn", "4i", 0.4084, 0, 0.6377], ["Sn", "8j", 0.2014, 0.1977, 0.7466]], "relaxed_in": "r²SCAN", "starting_structure": "a calculated one from the Alexandria database"}, "ground_state": {"method": "r²SCAN", "program": "dft", "energy_above_hull_meV_per_atom": 87, "magnetic_order": "none"}, "notes_on_the_results": {"notes": ["The plasma frequency is 3.56 eV along b, 3.22 at 13° from c and 2.91 at 13° from the normal to the bc plane, with a root mean square of 3.24. On their own k-mesh, these sums have 0.32 states per eV and atom at the Fermi level.", "The resistivity times λ is 21.7 × 10⁻¹⁶ Ω m² along b, 27.6 at 20° from c and 36.3 at 20° from the normal to the bc plane, with a harmonic mean of 27.3."]}, "run_times": {"this_property": ["r²SCAN single point with band energies, 7 runs (10 atoms, 6×6×6 k-mesh): from 11 s (bands at 100 k-points) to 48 s (bands at 1,902 k-points) on 16 vCPUs (AMD EPYC), summing to 2.5 min.", "BoltzTraP2, band interpolation and Boltzmann transport, 4 runs (10 atoms, 5 bands): from 3 s (100 irreducible k-points) to 15 s (1,902 irreducible k-points) on 4 vCPUs (Intel Xeon), summing to 27 s.", "Together these used 42 vCPU-minutes."]}}